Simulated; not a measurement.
{"title": "H₂O breaking the last Ge–Ge back bond of (*Ge)GeF₃, on Ge(100)-(2×1), with one H on each dimer atom (after 2 HF)", "sort": "cleavage of the last back bond", "process": "chemical etching, by neutral molecules or atoms in a vacuum, with no ions, light or solvent", "equation": "(*Ge)GeF₃ + H₂O(g) → *GeH + GeF₃(OH)(g)", "notation": "A star marks an atom that is bound to the rest of the solid, a dot a dangling bond, and (g) one molecule or atom in the gas.", "surface": "Ge(100)-(2×1), with one H on each dimer atom. On the reacting Ge atom, F took the place of H. The surface had already been through (*Ge)₂(*GeH)GeF + HF(g) → (*Ge)₂GeF₂ + *GeH₂. Then came (*Ge)₂GeF₂ + HF(g) → (*Ge)GeF₃ + *GeH. Each earlier step gave the lowest such product that a search found, whatever its barrier.", "molecules": ["H₂O, water"], "series": [{"series": "A molecule breaks one of a surface atom's bonds (the proton's relay: none; the surface: Ge(100)-(2×1), with one H on each dimer atom; the site: 1; the bond: to *Ge (a back bond); the atom's end groups: F₃; the atom's bonds to the solid: 1; the earlier steps: 2 × HF)", "what_changes": "the etchant", "here": "H₂O"}, {"series": "A molecule breaks one of a surface atom's bonds (the etchant: H₂O; the proton's relay: none; the atom's end groups: F₃; the atom's bonds to the solid: 1; the earlier steps: 2 × HF; the kind of bond: one to the solid)", "what_changes": "the surface and its site", "here": "Ge(100)-(2×1), with one H on each dimer atom; site 1; (*Ge)GeF₃; bond to *Ge (a back bond)"}, {"series": "A molecule breaks one of a surface atom's bonds (the etchant: H₂O; the proton's relay: none; the surface: Ge(100)-(2×1), with one H on each dimer atom; the site: 1; the atom's end groups at first: F; the kind of bond: one to the solid; the earlier steps' gas: HF)", "what_changes": "the number of earlier steps on that atom, and where an atom has unlike bonds the one that breaks", "here": "2, (*Ge)GeF₃, bond to *Ge (a back bond)"}], "method": {"slab": "The slab was cut from the bulk crystal, with 7 atomic layers and an H-capped back. The lowest 2 layers and their H are held. For this record DFT relaxed all but the 32 held atoms of the slab's 84 (Ge₅₆H₂₅F₃), in a periodic cell of 11.31 by 11.31 Å at 90° (1.28 nm²) that is 27.5 Å high. The cell's sides and the held atoms' places were set beforehand, with our DFT code, another plane-wave PAW code.", "dft": "Plane-wave PAW DFT in VASP 6.6.1, with a cutoff of 500 eV, a 2×2 mesh of k-points shifted from Γ by 0.5 and 0.5 of a step, Gaussian smearing of 0.01 eV and a dipole correction. Each gas is one molecule in a box, at the same cutoff. The PAW datasets are VASP's F_GW_new, Ge_GW, Ge_d, H_GW and O_GW_new, whose projectors are applied in real space on slabs. Of an element's two, the one with the d shell as valence is for its atoms in the bonds that the search named, those that leave, those bound to N, O or F before the step, and a gas's. Structures were converged on r²SCAN+rVV10's own forces, to 0.045 eV/Å unless a doubt says otherwise, by our optimiser, in which a learned potential only chooses the next point. Each energy is then a single point from a fresh start, with its total moment held at a whole number. Where a closed shell on a slab had orbitals that polarise easily, or a narrow gap, a start with opposed moments was tried too, and a triplet if that won, if the gap was narrow or, in r²SCAN+rVV10, if one atom had filled and empty levels close together. A molecule with a small gap was tried at other total moments. Other methods began from r²SCAN+rVV10's moments, and on a slab kept an open shell's total. The lowest state is given, and that search can miss a lower one. The values in HSE06-D3(BJ), rev-vdW-DF2 and RPBE are such single points on r²SCAN+rVV10's structures, and not those methods' own minima or saddles. RPBE has no dispersion term, so can put a state that dispersion binds, as it does a large adsorbed molecule, far too high. Short launches in RPBE start each run, seed its spins, and print the charges of r²SCAN+rVV10's orbitals, which they then hold still. Their energies and forces, of which VASP can warn, aren't used. HSE06's exact exchange is on VASP's coarser grid (PRECFOCK = Fast), which by an estimate puts about 1% of such cases off by 0.02 to 0.05 eV, or over 10% of a small value.", "search": "Paths were searched with the potential PET-MAD (PET-MAD-S 1.6, learned from r²SCAN without spin), with D3(BJ) added. From 1 choice of reacting atoms it relaxed 97 poses with the bonds half made, tried to climb from 3 of them to saddles, and drove the bonds from 10 other starts, and found 5 paths, repeats included. 5 of the lowest paths were then tried in DFT. The record gives one that runs downhill from the gas if there is one, and otherwise the lowest, preferring those without side reactions. Each saddle has a negative curvature in DFT, and was followed down on both sides. A lower path, or another reaction altogether, may exist. Any barrier between the gas and the path's start wasn't searched for in DFT. Beside those counts, a second search from 23 new starts, with another learned potential, offered DFT two further paths. The path that is given came from it. The lowest product was also sought by a second search, from new starts.", "clusters": "A value “on a cluster” is the slab's in HSE06-D3(BJ), plus the named method's less HSE06-D3(BJ)'s on H11F3Ge5O, which is cut from each structure around the reacting atoms, with H on its 8 cut bonds. A gas is its own cluster. Those runs are PySCF's, all-electron and scalar-relativistic (X2C), with density fitting and no counterpoise correction. The functionals are in x2c-TZVPPall with added diffuse functions, and the VV10 and rVV10 terms are evaluated on densities that were converged without them. Whatever the cluster leaves out, such as most of a molecule's binding by dispersion, stays the hybrid's. As a test of the cut, the change from r²SCAN+rVV10 to HSE06-D3(BJ) in the barrier differs by 0.01 eV between cluster and slab, or 1% of that value. In six steps of deposition, ωB97M-V's values on a cluster lay a mean 0.07 eV (6%) from its values on the whole slab in our DFT code, mostly binding more, and 0.19 eV (25%) for one adsorption.", "zero_point_terms": "They are harmonic, from the vibrations of 12 atoms at and around the reacting bonds, with all the others held. DFT's are from central differences of 0.03 Å, which soften the turning of an X–H, so that a free H₂'s or HF's reads up to about 200i cm⁻¹. "}, "known_errors": ["Where 17 saddles from the same search were set against experiments, mostly for small molecules on silicon and metals, r²SCAN+rVV10's energy from the gas was off by 0.38 eV on average (70% of their mean size), and too low in 16. Against seven measured activation energies of eliminations from silanes, halodisilanes and germanes in the gas, r²SCAN+rVV10 with zero-point terms was off by 0.18 eV on average (8%), and missed our mark on the changes between like reactions (0.28 eV off, or about 100% of their mean size). On those molecules ωB97M-V (7%) and CCSD(T) (5%) met our marks. The highest step of one atom's removal didn't predict the measured activation energies of eight whole etches of Si and SiO₂, and missed our mark. Three of those, all by halogens or their atoms, had a stage for which no path to a stable product was found, and the other five were off by 0.8 eV on average (about 80%). These checks, and any counts of repeated searches, are from calculations in our DFT code, another code. The quickest 26 of 28 steps that were searched afresh in both codes had the same sort of outcome, though in one a search found only a part of the path. Their r²SCAN+rVV10 barriers and other energies differed by a mean 0.018 eV (under 2%), and by at most 0.05 eV but for two reaction energies (0.13 and 0.28 eV), whose searches probably found different products. The other 2 weren't compared.", "In a random 44 steps with a whole barrier, a harder search from another seed moved that by a mean 0.04 eV (3%), and lowered no highest saddle by over 0.05 eV, but in two it found only a barrier 0.3 or 0.5 eV (5 or 48%) higher. Of eight with a partial or stray path, it lowered one by 1.05 eV (75% of those barriers' mean). Of 11 with no barrier, it gave a saddle in one. ", "Energies are electronic ones, extrapolated to no smearing, with no zero-point, thermal or entropy terms and no spin–orbit coupling. They hold for this slab and coverage, and the slab's size wasn't varied for this case.", "A surface that earlier steps prepared may not be in its lowest form. ", "The earlier steps leave the group in a pit, where its neighbours' new atoms can press on it, and its leaving relieves that strain. "], "reacting_bonds": {"mechanism_searched": "The reacting Ge atom gains OH, and the Ge atom from which it parts gains H.", "site_and_mechanism": "directly", "bonds_to_form": ["Ge49–O85", "Ge41–H86"], "bonds_to_break": ["O85–H86", "Ge49–Ge41"]}, "outcome": "One saddle was found on the path.", "values": [{"quantity": "barrier", "definition": "The energy of the saddle less that of the path's start.", "eV": {"r²SCAN+rVV10": 2.14, "HSE06-D3(BJ)": 2.33, "rev-vdW-DF2": 2.13, "RPBE": 2.35, "ωB97M-V on a cluster": 2.47}, "agreement": "The slab's 3 methods with dispersion span 0.20 eV, or 9% of r²SCAN+rVV10's value.", "zero_point_term_to_add_eV": {"r²SCAN+rVV10": -0.15}}, {"quantity": "saddle's energy from the gas", "definition": "The energy of the saddle less that of the reactants apart. It's negative where the saddle lies below the gas's level.", "eV": {"r²SCAN+rVV10": 1.77, "HSE06-D3(BJ)": 2.03, "rev-vdW-DF2": 1.82, "RPBE": 2.37, "ωB97M-V on a cluster": 2.16}, "agreement": "The slab's 3 methods with dispersion agree on the sign, and span 0.26 eV, or 15% of r²SCAN+rVV10's value. RPBE, without dispersion, has the same sign as r²SCAN+rVV10.", "zero_point_term_to_add_eV": {"r²SCAN+rVV10": -0.08}}, {"quantity": "reverse barrier", "definition": "The energy of the saddle less that of the path's end.", "eV": {"r²SCAN+rVV10": 1.63, "HSE06-D3(BJ)": 1.84, "rev-vdW-DF2": 1.52, "RPBE": 2.03, "ωB97M-V on a cluster": 2.06}, "agreement": "The slab's 3 methods with dispersion span 0.32 eV, or 20% of r²SCAN+rVV10's value.", "zero_point_term_to_add_eV": {"r²SCAN+rVV10": -0.06}}, {"quantity": "adsorption energy", "definition": "The energy of the path's start less that of the reactants apart. It's negative where the gas binds, before it reacts. Only places near the reacting sites were searched.", "eV": {"r²SCAN+rVV10": -0.37, "HSE06-D3(BJ)": -0.3, "rev-vdW-DF2": -0.32, "RPBE": 0.02, "ωB97M-V on a cluster": -0.31}, "agreement": "The slab's 3 methods with dispersion agree on the sign, and span 0.07 eV, or 19% of r²SCAN+rVV10's value.", "zero_point_term_to_add_eV": {"r²SCAN+rVV10": 0.07}}, {"quantity": "reaction energy", "definition": "The energy of the products apart less that of the reactants apart. It's negative where the step releases energy. The surface after was relaxed from this path's end, and may not be in its lowest form.", "eV": {"r²SCAN+rVV10": 0.62, "HSE06-D3(BJ)": 0.65, "rev-vdW-DF2": 0.7, "RPBE": 0.12, "ωB97M-V on a cluster": 0.56}, "agreement": "The slab's 3 methods with dispersion agree on the sign, and span 0.08 eV, or 13% of r²SCAN+rVV10's value. RPBE, without dispersion, has the same sign as r²SCAN+rVV10.", "zero_point_term_to_add_eV": {"r²SCAN+rVV10": -0.04}}, {"quantity": "reaction energy before anything leaves", "definition": "The energy of the path's end less that of the reactants apart.", "eV": {"r²SCAN+rVV10": 0.14, "HSE06-D3(BJ)": 0.19, "rev-vdW-DF2": 0.3, "RPBE": 0.34, "ωB97M-V on a cluster": 0.09}, "agreement": "The slab's 3 methods with dispersion agree on the sign, and span 0.16 eV, or 114% of r²SCAN+rVV10's value. RPBE, without dispersion, has the same sign as r²SCAN+rVV10.", "zero_point_term_to_add_eV": {"r²SCAN+rVV10": -0.02}}, {"quantity": "desorption energy of what leaves", "definition": "The energy of the products apart less that of the path's end. It includes the surface's relaxation afterwards, and no barrier to it was searched for.", "eV": {"r²SCAN+rVV10": 0.48, "HSE06-D3(BJ)": 0.47, "rev-vdW-DF2": 0.41, "RPBE": -0.22, "ωB97M-V on a cluster": 0.47}, "agreement": "The slab's 3 methods with dispersion agree on the sign, and span 0.07 eV, or 15% of r²SCAN+rVV10's value. RPBE, without dispersion, has the opposite sign to r²SCAN+rVV10.", "zero_point_term_to_add_eV": {"r²SCAN+rVV10": -0.02}}], "rate_constants": {"about": "log₁₀ of rates in s⁻¹ over one saddle at one site, by harmonic transition-state theory. Each takes its method's energies, and r²SCAN+rVV10's quantum vibrations of the atoms that the zero-point terms cover, with those under 50 cm⁻¹ raised to that. The spread is that of the methods with dispersion. It isn't the whole error, since tunnelling, other paths, anharmonic motion and the other atoms' entropy are left out. None is given where a barrier is too low for the theory, or from a molecule that the method binds by under 3kT. They haven't been checked against measurements, and aren't rates of growth or etching.", "tables": [{"of": "From the gas over the saddle. It's for a free site and an ideal gas at 1 Torr, and holds while adsorbed molecules mostly desorb again. None is given where they would mostly fill the site.", "rates": [{"celsius": 25, "log10_per_second": {"r²SCAN+rVV10": -26.3, "HSE06-D3(BJ)": -30.6, "rev-vdW-DF2": -27.1, "RPBE": -36.4, "ωB97M-V on a cluster": -32.8}, "spread_in_decades": 6.5}, {"celsius": 250, "log10_per_second": {"r²SCAN+rVV10": -14.1, "HSE06-D3(BJ)": -16.6, "rev-vdW-DF2": -14.6, "RPBE": -19.9, "ωB97M-V on a cluster": -17.8}, "spread_in_decades": 3.7}, {"celsius": 600, "log10_per_second": {"r²SCAN+rVV10": -7.5, "HSE06-D3(BJ)": -9.0, "rev-vdW-DF2": -7.7, "RPBE": -10.9, "ωB97M-V on a cluster": -9.7}, "spread_in_decades": 2.2}]}, {"of": "From the path's start over the saddle. The molecule can desorb instead, so this doesn't rank gases by how readily they react.", "rates": [{"celsius": 25, "log10_per_second": {"r²SCAN+rVV10": -22.1, "HSE06-D3(BJ)": -25.2, "rev-vdW-DF2": -22.0, "RPBE": null, "ωB97M-V on a cluster": -27.6}, "spread_in_decades": 5.6}, {"celsius": 250, "log10_per_second": {"r²SCAN+rVV10": -7.8, "HSE06-D3(BJ)": -9.6, "rev-vdW-DF2": -7.7, "RPBE": null, "ωB97M-V on a cluster": -10.9}, "spread_in_decades": 3.2}, {"celsius": 600, "log10_per_second": {"r²SCAN+rVV10": -0.1, "HSE06-D3(BJ)": -1.2, "rev-vdW-DF2": -0.1, "RPBE": null, "ωB97M-V on a cluster": -2.0}, "spread_in_decades": 1.9}]}, {"of": "Backwards from the path's end over the saddle. The molecule can desorb instead, so this doesn't rank gases by how readily they react.", "rates": [{"celsius": 25, "log10_per_second": {"r²SCAN+rVV10": -14.7, "HSE06-D3(BJ)": -18.3, "rev-vdW-DF2": -12.9, "RPBE": null, "ωB97M-V on a cluster": -22.1}, "spread_in_decades": 9.2}, {"celsius": 250, "log10_per_second": {"r²SCAN+rVV10": -3.3, "HSE06-D3(BJ)": -5.4, "rev-vdW-DF2": -2.3, "RPBE": null, "ωB97M-V on a cluster": -7.5}, "spread_in_decades": 5.2}, {"celsius": 600, "log10_per_second": {"r²SCAN+rVV10": 2.8, "HSE06-D3(BJ)": 1.5, "rev-vdW-DF2": 3.4, "RPBE": null, "ωB97M-V on a cluster": 0.3}, "spread_in_decades": 3.1}]}]}, "notes": ["A separate search over sites and conformers found no product of this equation alone that lies more than 0.05 eV below this path's."], "states": {"about": "All of these are r²SCAN+rVV10's, unless a key names another method. An atom's number is its place in the cell, and a bonded neighbour is any atom within about 1.3 times the sum of the covalent radii, which at a saddle can be a mere contact. Energies count from the surface before the step, with any arriving gas far away. An imaginary wavenumber is from DFT's curvature along a direction that the optimiser's model gave, so its size is roughly a lower limit. Stiff vibrations are the harmonic ones above 1300 cm⁻¹, of the atoms around the reacting bonds alone. A slab's gap and edges are those of the whole thin slab at its k-points, surface states and underside included, so they aren't the material's own. Those points omit Γ, so they can overstate even the slab's gap, and serve only to compare states. Where a molecule has no bound empty level, its LUMO is a state of its box. The dipole is the whole cell's, and is positive where its positive end is on top. Bader's charges are left out where their basins were doubtful, and on a slab with covalent bonds between like atoms, where their signs can mislead. Hirshfeld's are on another scale, and are usually several times smaller. ", "in_order": [{"state": "the surface before the step", "is": "a minimum", "lengths_Å": {"Ge49–Ge41": 2.44}, "stiff_vibrations_per_cm": [2106], "bonded_neighbours_Å": {"Ge41": "Ge49 2.44, Ge56 2.45, Ge33 2.47, Ge36 2.47", "Ge49": "F81 1.73, F80 1.75, F83 1.75, Ge41 2.44"}, "hirshfeld_charges_e": {"Ge41": 0.02, "Ge49": 0.47}, "gap_eV": {"r²SCAN+rVV10": 1.48, "HSE06-D3(BJ)": 1.85}, "band_edges_from_the_vacuum_eV": {"r²SCAN+rVV10": {"highest_filled": -5.47, "lowest_empty": -3.99}, "HSE06-D3(BJ)": {"highest_filled": -5.67, "lowest_empty": -3.82}}, "dipole_e_Å": -0.4}, {"state": "the arriving gas", "is": "a molecule of H₂O", "lengths_Å": {"O85–H86": 0.96}, "stiff_vibrations_per_cm": [1629, 3778, 3882], "bonded_neighbours_Å": {"O85": "H86 0.96, H87 0.96", "H86": "O85 0.96"}, "hirshfeld_charges_e": {"O85": -0.31, "H86": 0.15}, "homo_lumo_gap_eV": {"r²SCAN+rVV10": 7.19, "HSE06-D3(BJ)": 7.95}}, {"state": "the path's start", "is": "a minimum", "energy_eV": -0.37, "lengths_Å": {"Ge49–O85": 3.54, "Ge41–H86": 4.7, "O85–H86": 0.96, "Ge49–Ge41": 2.46}, "stiff_vibrations_per_cm": [1634, 2111, 3678, 3821], "bonded_neighbours_Å": {"Ge41": "Ge56 2.45, Ge49 2.46, Ge36 2.47, Ge33 2.48", "Ge49": "F80 1.75, F83 1.75, F81 1.76, Ge41 2.46", "O85": "H86 0.96, H87 0.97", "H86": "O85 0.96"}, "hirshfeld_charges_e": {"Ge41": 0.03, "Ge49": 0.47, "O85": -0.27, "H86": 0.16}, "gap_eV": {"r²SCAN+rVV10": 1.49, "HSE06-D3(BJ)": 1.85}, "dipole_e_Å": -0.19}, {"state": "the saddle", "is": "a saddle", "energy_eV": 1.77, "lengths_Å": {"Ge49–O85": 1.89, "Ge41–H86": 1.79, "O85–H86": 1.36, "Ge49–Ge41": 2.86}, "angles_deg": {"H86–O85–Ge49": 70, "Ge41–Ge49–O85": 78, "O85–H86–Ge41": 156, "Ge49–Ge41–H86": 41}, "imaginary_wavenumber_per_cm": 1259, "stiff_vibrations_per_cm": [2108, 3636], "bonded_neighbours_Å": {"Ge41": "H86 1.79, Ge56 2.44, Ge36 2.46, Ge33 2.47, Ge49 2.86", "Ge49": "F80 1.73, F81 1.73, F83 1.77, O85 1.89, H86 1.92, Ge41 2.86", "O85": "H87 0.97, Ge49 1.89", "H86": "Ge41 1.79, Ge49 1.92"}, "hirshfeld_charges_e": {"Ge41": 0.0, "Ge49": 0.56, "O85": -0.21, "H86": 0.02}, "gap_eV": {"r²SCAN+rVV10": 1.47, "HSE06-D3(BJ)": 1.84}, "dipole_e_Å": -0.31}, {"state": "the path's end", "is": "a minimum", "energy_eV": 0.14, "lengths_Å": {"Ge49–O85": 1.72, "Ge41–H86": 1.54, "O85–H86": 2.91, "Ge49–Ge41": 4.07}, "stiff_vibrations_per_cm": [2011, 2091, 3669], "bonded_neighbours_Å": {"Ge41": "H86 1.54, Ge56 2.43, Ge36 2.44, Ge33 2.46", "Ge49": "F81 1.70, F83 1.71, F80 1.71, O85 1.72", "O85": "H87 0.97, Ge49 1.72", "H86": "Ge41 1.54"}, "hirshfeld_charges_e": {"Ge41": 0.04, "Ge49": 0.72, "O85": -0.27, "H86": -0.08}, "gap_eV": {"r²SCAN+rVV10": 1.49, "HSE06-D3(BJ)": 1.87}, "dipole_e_Å": -0.24}, {"state": "the surface after the step", "is": "a minimum", "lengths_Å": {"Ge41–H86": 1.54}, "stiff_vibrations_per_cm": [2056, 2084], "bonded_neighbours_Å": {"Ge41": "H86 1.54, Ge56 2.43, Ge36 2.44, Ge33 2.46", "H86": "Ge41 1.54"}, "hirshfeld_charges_e": {"Ge41": 0.05, "H86": -0.06}, "gap_eV": {"r²SCAN+rVV10": 1.51, "HSE06-D3(BJ)": 1.88}, "band_edges_from_the_vacuum_eV": {"r²SCAN+rVV10": {"highest_filled": -4.94, "lowest_empty": -3.44}, "HSE06-D3(BJ)": {"highest_filled": -5.14, "lowest_empty": -3.26}}, "dipole_e_Å": -0.02}, {"state": "the leaving gas", "is": "a molecule of GeHOF₃", "lengths_Å": {"Ge49–O85": 1.73}, "stiff_vibrations_per_cm": [3792], "bonded_neighbours_Å": {"Ge49": "F80 1.70, F81 1.71, F83 1.71, O85 1.73", "O85": "H87 0.96, Ge49 1.73"}, "hirshfeld_charges_e": {"Ge49": 0.74, "O85": -0.28}, "homo_lumo_gap_eV": {"r²SCAN+rVV10": 6.94, "HSE06-D3(BJ)": 8.24}}]}, "structures": {"about": "Positions in Å of the reacting groups and the atoms that hold them, with the vacuum along +z. The minima and saddles are r²SCAN+rVV10's. The slab is periodic in its plane, so two bonded atoms may be printed a cell apart.", "the path's start": "Ge33 2.75 5.67 12.69; Ge36 5.75 2.89 12.58; Ge41 4.13 4.08 14.01; Ge49 4.60 5.57 15.91; Ge56 3.27 2.18 15.31; F80 3.12 5.47 16.85; F81 5.78 5.40 17.20; F83 4.63 7.31 15.69; O85 5.72 2.65 17.58; H86 5.12 2.37 18.28; H87 5.86 3.60 17.73", "the saddle": "Ge33 2.79 5.68 12.72; Ge36 5.70 2.88 12.55; Ge41 4.19 4.13 14.04; Ge49 4.87 5.86 16.22; Ge56 3.26 2.23 15.28; F80 3.36 5.53 17.00; F81 5.77 6.87 17.30; F83 4.31 7.16 15.17; O85 5.76 4.26 16.69; H86 5.36 4.20 15.39; H87 6.71 4.35 16.85", "the path's end": "Ge33 2.79 5.66 12.71; Ge36 5.69 2.86 12.51; Ge41 4.20 4.11 13.99; Ge49 4.29 6.15 17.51; Ge56 3.32 2.26 15.29; F80 2.93 5.75 16.55; F81 3.68 6.69 19.00; F83 5.07 7.47 16.75; O85 5.35 4.82 17.83; H86 5.09 4.95 14.94; H87 5.87 4.56 17.06"}, "run_times": ["search for the lowest product with the learned potential PET-MAD and D3(BJ), 3 runs (82 to 87 atoms): 171 to 267 s each on 16 vCPUs (AMD EPYC).", "relaxations with the learned potential PET-MAD and D3(BJ) (84 atoms): 164 s on 8 vCPUs (AMD EPYC).", "search for the step's paths with the learned potential PET-MAD and D3(BJ) (87 atoms): 2,505 s on 16 vCPUs (AMD EPYC).", "starts for a second search with the learned potential PET-MAD and D3(BJ) (87 atoms): 273 s on 8 vCPUs (AMD EPYC).", "searches for saddles and their ends with a learned potential, and not DFT (87 atoms): 44 s on one shared H100.", "single points on a second search's paths with the learned potential PET-MAD and D3(BJ) (87 atoms): 101 s on 4 vCPUs (AMD EPYC).", "first guesses at the step's saddles with the learned potential PET-MAD and D3(BJ) (87 atoms): 255 s on 16 vCPUs (AMD EPYC).", "relaxations with a learned potential, and not DFT (81 atoms): 11 s on one shared H100.", "checks of the proposed structures with the learned potential PET-MAD and D3(BJ) (87 atoms): 27 s on 8 vCPUs (AMD EPYC).", "single points of a molecule or a capped cluster in HSE06-D3(BJ), ωB97M-V, r²SCAN+rVV10, in a triple-zeta basis, in PySCF, 4 runs (17 to 20 atoms): 93 to 261 s each on 16 vCPUs (AMD EPYC).", "single points of a molecule or a capped cluster in HSE06-D3(BJ), ωB97M-V, r²SCAN+rVV10, in a triple-zeta basis, in PySCF, 3 runs (3 to 14 atoms): 12 to 99 s each on 8 vCPUs (AMD EPYC, Intel Xeon)."]}